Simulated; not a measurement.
{"formula": "Sr2CuGa3Al4", "space_group": "P-4m2", "property": "Bader charges", "method": {"name": "r²SCAN, with Bader's analysis of the density", "program": "our DFT code", "known_error": "In our tests on over 100 crystals, our DFT code's and VASP's mean charges of an element differed by 0.01 e in the median, and by about 0.3 e at most, in perchlorates, where our DFT code's match a calculation with all the electrons."}, "notes": ["Sites are numbered by element in the order of the structure's list, and are given only where an element's atoms differ by 0.05 e or more.", "A Bader charge is not an oxidation state: in a salt it's usually smaller, and in an alloy it also counts how the atoms share the space.", "Our own script averages the atoms' charges, and gives any maximum of the density on a bond between two like atoms of a non-metal or metalloid to those atoms.", "Electrons between the atoms, as in an electride, count as an atom's unless the density has a maximum there."], "values": {"mean_charges_e": {"Sr": 1.33, "Cu": -1.08, "Ga": -1.76, "Al": 0.93}, "charges_of_unlike_sites_e": {"Ga1": -1.38, "Ga2": -1.95}, "mean_basin_volumes_Å3": {"Sr": 19.0, "Cu": 22.1, "Ga": 29.4, "Al": 14.2}}, "structure": {"cell": {"a": 4.314, "c": 11.016}, "sites": [["Sr", "2g", 0, 0.5, 0.2437], ["Cu", "1a", 0, 0, 0], ["Ga", "1b", 0.5, 0.5, 0], ["Ga", "2g", 0, 0.5, 0.6401], ["Al", "1c", 0.5, 0.5, 0.5], ["Al", "1d", 0, 0, 0.5], ["Al", "2g", 0, 0.5, 0.8767]], "relaxed_in": "r²SCAN", "starting_structure": "a calculated one from the Alexandria database"}, "ground_state": {"method": "r²SCAN", "program": "our DFT code", "energy_above_hull_meV_per_atom": 49, "magnetic_order": "none"}, "run_times": {"this_property": ["Our DFT code, r²SCAN single point with Bader charges (10 atoms, 432 k-points): 34 s on 4 vCPUs (AMD EPYC)."]}}